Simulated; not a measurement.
{"formula": "La4RuRh", "space_group": "C2/c", "property": "electric field gradients and quadrupole couplings", "method": {"name": "r²SCAN", "program": "dft", "known_error": "In our tests on 74 crystals, 83 quadrupole couplings of various elements lay typically 10% from the measured ones, and within 25% four times in five, though small ones can be far off."}, "notes": ["The gradients are for atoms at rest. Vzz is the tensor's principal value of largest size. A coupling is the size of eQVzz/h, for the isotope's tabulated quadrupole moment Q (Stone, IAEA, INDC(NDS)-0833, 2021). A site's number counts its element's sites in the structure's order."], "caution": "Some of these results are doubtful; see the notes after them.", "structure": {"cell": {"a": 8.54, "b": 15.541, "c": 7.056, "beta": 127.18}, "sites": [["La", "8f", 0.2362, 0.1973, 0.2386], ["La", "8f", 0.2511, 0.0512, 0.7466], ["Ru", "4e", 0, 0.0948, 0.25], ["Rh", "4e", 0, 0.5858, 0.25]], "relaxed_in": "r²SCAN", "starting_structure": "a calculated one from the Alexandria database"}, "values": {"sites": {"La1": {"Vzz_1e21_V_per_m2": 6.75, "asymmetry": 0.77, "Vzz_axis": "at 16° to its shortest bond (to Ru)", "isotope": "139La", "quadrupole_coupling_size_MHz": 33.6, "highest_NQR_line_MHz": 6.75}, "La2": {"Vzz_1e21_V_per_m2": -3.38, "asymmetry": 0.29, "Vzz_axis": "at 87° to its shortest bond (to Ru)", "isotope": "139La", "quadrupole_coupling_size_MHz": 16.8, "highest_NQR_line_MHz": 3.58}, "Ru": {"Vzz_1e21_V_per_m2": 4.18, "asymmetry": 0.25, "isotope": "101Ru", "quadrupole_coupling_size_MHz": 46.5, "highest_NQR_line_MHz": 13.8}, "Rh": {"Vzz_1e21_V_per_m2": 3.63, "asymmetry": 0.77}}}, "ground_state": {"method": "r²SCAN", "program": "dft", "energy_above_hull_meV_per_atom": 24, "magnetic_order": "none"}, "notes_on_the_results": {"notes": ["At Ru and Rh, a coarser mesh of k-points may change the gradient by up to a quarter, or by 0.04 × 10²¹ V/m² where it is small."]}, "run_times": {"this_property": ["r²SCAN single point with electric field gradients, 2 runs (12 atoms): 27 s (245 k-points) and 59 s (480 k-points) on 16 vCPUs (Intel Xeon)."]}}